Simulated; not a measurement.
{"formula": "Ti2Ni2GeSb", "space_group": "I-42d", "property": "optical response and colour of a metal", "method": {"name": "r²SCAN", "program": "dft", "known_error": "In our tests on 21 metals, its reflectance near 633 nm missed the measured one by 4 percentage points in the median, but by 19 to 28 in copper, TiN and AuAl₂, and in an earlier test by 38 in VN."}, "notes": ["The spectrum is that of independent particles, without local fields or spin–orbit coupling. The free electrons' damping isn't calculated, but taken as 0.1 eV. The transitions between bands are smeared by 0.1 eV, and their lifetimes, which would smooth peaks and dips, are left out.", "A reflectance is a flat surface's at normal incidence, and the colour is that of its mirror reflection in daylight. They and ε are means over polarisations. The film is free-standing and has that mean ε, and the sunlight is AM1.5G. The sphere is far smaller than the wavelength, and a value for a range is a mean over photon energy.", "The lowest plasmon is taken as the first energy at which ε₁ rises through zero with an ε₂ under 2, or under 5 if that zero is sharp. The strongest peak of energy loss can lie far higher. Over 8 eV ε₁ often grazes zero, so the plasmon can be many eV wide, and another zero could have counted. Its energy hasn't been tested against measurement."], "structure": {"cell": {"a": 5.778, "c": 11.509}, "sites": [["Ti", "8c", 0, 0, 0.2444], ["Ni", "8d", 0.2396, 0.25, 0.125], ["Ge", "4a", 0, 0, 0], ["Sb", "4b", 0, 0, 0.5]], "relaxed_in": "r²SCAN", "starting_structure": "a guess, made by putting other elements into another crystal's structure, and relaxing or resizing it with learned potentials"}, "values": {"unscreened_plasma_energy_of_free_electrons_eV": 2.84, "least_unscreened_plasma_energy_over_polarisations_eV": 2.64, "polarisation_of_plasmon_and_onset": "across c", "lowest_plasmon_eV": 16.88, "interband_onset_eV": null, "reflectance_percent": {"450 nm": 53, "550 nm": 50, "633 nm": 49, "650 nm": 48}, "permittivity_at_633_nm": {"ε1": 22, "ε2": 17}, "interband_ε2": {"0.5 eV": 4.4, "0.75 eV": 3.2, "1 eV": 1.7, "1.25 eV": 2.0, "1.5 eV": 4.0, "2 eV": 18, "3 eV": 20, "5 eV": 8.8}, "colour_CIELAB": {"L*": 76, "a*": 0, "b*": -2, "C*": 2}, "sunlight_absorbed_by_an_opaque_piece_percent": 55, "daylight_through_a_10_nm_film_percent": 19, "width_of_hyperbolic_range_eV": 0.0, "absorption_of_a_small_sphere_in_water_um2_per_um3": {"400 to 700 nm": 8.0, "700 to 1350 nm": 1.3}, "mean_interband_ε2_from_800_to_2500_nm": 2.8}, "ground_state": {"method": "r²SCAN", "program": "dft", "energy_above_hull_meV_per_atom": 39, "magnetic_order": "none"}, "notes_on_the_results": {"notes": ["The free electrons' plasma energy is 2.84 eV (2.9 across c and 2.6 along c). The plasmon is given for light polarised across c, where the crystal conducts best. That polarisation's ε₁ first rises through zero at 0.70 eV, but with an ε₂ of 6.3 that is too damped to count as a plasmon. The lowest zero that is sharp, or has little loss, is the plasmon at 16.88 eV.", "Up to 8 eV, the mean ε₂ of the transitions between bands has local peaks of 24 at 2.7 eV and 21 at 4.3 eV. For light polarised across c, the ε₂ of the transitions between bands is already over 1 at 0.3 eV, the lowest energy that is looked at, so no onset is given. A clear window, in which it stays under 1 just above the plasmon, is looked for only where the plasmon lies under 5 eV.", "Between 0.5 and 5 eV, a small sphere of it in water absorbs with its most prominent peak at 0.66 eV, where its cross-section for each volume is 10 μm² per μm³ and ε is −2.5 + 6.5i for the polarisation that absorbs most. By 5 eV that cross-section has risen further, to 60. The sphere's plasmon needs ε₁ near −3.5 and a small ε₂."]}, "run_times": {"this_property": ["r²SCAN single point with independent-particle optics (12 atoms, 392 k-points, 98 empty bands): 37 min on 4 vCPUs (AMD EPYC)."]}}